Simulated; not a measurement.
{"formula": "Ag2Mn2Fe(PO4)3", "space_group": "C2", "property": "magnetic ground state among collinear orders", "method": {"name": "r²SCAN+U (U = 1.7 eV on Mn and 2.5 eV on Fe)", "program": "dft", "known_error": "On oxides and halides with a U in our tests, it told rightly whether a magnet has a net moment or is an antiferromagnet in 158 of 184, missed measured ordered moments by 0.3 μB on average, and gave an order to 10 of 11 that really have none. Its competing phases and elements may have used any of our builds. Put on one zero, their energies agreed within 0.13 meV per atom in nine of ten, but about one magnetic run in fifty ended in another state."}, "notes": ["The moments are spins alone, and a site's is that within a sphere whose radius is about 0.4 of its atom's shortest bond.", "A label such as Mn1 counts that element's sites, in the structure's order.", "In our tests on oxides, the gap in r²SCAN with a U missed measured ones by 0.5 eV on average, and was about as often too wide as too narrow."], "caution": "Some of these results are doubtful; see the notes after them.", "values": {"magnetic_order": "ferrimagnetic", "kind_of_order_is_decided_in_this_method": true, "net_moment_μB_per_formula_unit": 5.0, "magnetisation_T": 0.25, "site_moments_μB": {"Mn1": 4.32, "Mn2": 4.29, "Mn3": 4.14, "Fe": -3.99, "O1": 0.03, "O2": -0.05, "O4": -0.09, "O7": 0.03, "O8": -0.05, "O10": -0.08, "O11": -0.05, "O12": -0.04}, "list_of_orders": [{"order": "the ground state's order (spins opposed in all of the Fe–Mn3 pairs at 3.22 Å, none of the Mn1–Mn3 pairs at 3.37 Å and all of the Fe–Mn3 pairs at 5.11 Å)", "energy_meV_per_magnetic_atom": -14.0}, {"order": "spins opposed in all of the Fe–Mn3 pairs at 3.22 Å, all of the Mn1–Mn3 pairs at 3.37 Å and all of the Fe–Mn3 pairs at 5.11 Å", "energy_meV_per_magnetic_atom": -12.9}, {"order": "spins opposed in none of the Fe–Mn3 pairs at 3.22 Å, all of the Mn1–Mn3 pairs at 3.37 Å and 3/4 of the Fe–Mn3 pairs at 5.11 Å", "energy_meV_per_magnetic_atom": -12.6}, {"order": "parallel spins", "energy_meV_per_magnetic_atom": 0}]}, "structure": {"cell": {"a": 12.152, "b": 12.735, "c": 6.523, "beta": 114.39}, "sites": [["Ag", "2a", 0, 0, 0], ["Ag", "2b", 0, 0.0187, 0.5], ["Ag", "4c", -0.0011, 0.5054, 0.7532], ["Mn", "2a", 0, 0.2718, 0], ["Mn", "2b", 0, 0.7355, 0.5], ["Mn", "4c", 0.2196, 0.1583, 0.888], ["Fe", "4c", 0.2226, 0.846, 0.3822], ["P", "2a", 0, 0.7224, 0], ["P", "2b", 0, 0.2928, 0.5], ["P", "4c", 0.2348, 0.8924, 0.8736], ["P", "4c", 0.237, 0.1133, 0.3803], ["O", "4c", 0.0395, 0.225, 0.713], ["O", "4c", 0.0494, 0.7937, 0.215], ["O", "4c", 0.0957, 0.6512, 0.9798], ["O", "4c", 0.1028, 0.3668, 0.5055], ["O", "4c", 0.1303, 0.6082, 0.581], ["O", "4c", 0.1313, 0.4021, 0.078], ["O", "4c", 0.1555, 0.1597, 0.1476], ["O", "4c", 0.1699, 0.832, 0.646], ["O", "4c", 0.1686, -0.0016, 0.8463], ["O", "4c", 0.187, 0.0005, 0.3851], ["O", "4c", 0.222, 0.8316, 0.0673], ["O", "4c", 0.2256, 0.1835, 0.5641]], "relaxed_in": "r²SCAN+U (U = 1.7 eV on Mn and 2.5 eV on Fe)", "starting_structure": "a calculated one from the Materials Project"}, "ground_state": {"method": "r²SCAN+U", "program": "dft", "energy_above_hull_meV_per_atom": 0}, "notes_on_the_results": {"notes": ["By their coarse meshes of k-points, the list's energies can be several meV off.", "Spins are opposed in all of the Fe–Mn3 pairs at 3.22 Å and in none of the Mn1–Mn3 pairs at 3.37 Å.", "This is the lowest state found from 31 collinear starts. The list's distances and energies, per Mn or Fe atom, are from rougher runs with fewer k-points, on the structure relaxed from parallel spins. With the two compared states relaxed and with the full k-points, this state lies 14.4 meV per Mn or Fe atom below parallel spins. The list leaves out further states, from −12.5 up."]}}